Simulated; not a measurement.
{"formula": "Nb2Pd8In", "space_group": "C2/m", "property": "electric field gradients and quadrupole couplings", "method": {"name": "r²SCAN", "program": "our DFT code", "known_error": "In our tests on 74 crystals, 83 quadrupole couplings of various elements lay typically 10% from the measured ones, and within 25% four times in five, though small ones can be far off."}, "notes": ["The gradients are for atoms at rest. Vzz is the tensor's principal value of largest size. A coupling is the size of eQVzz/h, for the isotope's tabulated quadrupole moment Q (Stone, IAEA, INDC(NDS)-0833, 2021). A site's number counts its element's sites in the structure's order.", "Spin–orbit coupling is left out, which can move the gradients at and beside In. In our tests it moved some heavy elements' by next to nothing, and Bi's in Bi₂Se₃ by over half."], "caution": "Some of these results are doubtful; see the notes after them.", "values": {"sites": {"Nb": {"Vzz_1e21_V_per_m2": 1.94, "asymmetry": 0.34, "isotope": "93Nb", "quadrupole_coupling_size_MHz": 15.0, "highest_NQR_line_MHz": 2.48}, "Pd1": {"Vzz_1e21_V_per_m2": -2.79, "asymmetry": 0.17, "isotope": "105Pd", "quadrupole_coupling_size_MHz": 44.6, "highest_NQR_line_MHz": 13.3}, "Pd2": {"Vzz_1e21_V_per_m2": 2.85, "asymmetry": 0.85, "isotope": "105Pd", "quadrupole_coupling_size_MHz": 45.4, "highest_NQR_line_MHz": 12.3}, "Pd3": {"Vzz_1e21_V_per_m2": -6.43, "asymmetry": 0.04, "isotope": "105Pd", "quadrupole_coupling_size_MHz": 103, "highest_NQR_line_MHz": 30.8}, "Pd4": {"Vzz_1e21_V_per_m2": 7.54, "asymmetry": 0.46, "isotope": "105Pd", "quadrupole_coupling_size_MHz": 120, "highest_NQR_line_MHz": 34.8}, "In": {"Vzz_1e21_V_per_m2": -5.81, "asymmetry": 0.06, "Vzz_axis": "at 21° to its shortest bond (to Pd)", "isotope": "115In", "quadrupole_coupling_size_MHz": 108, "highest_NQR_line_MHz": 18.1}}}, "structure": {"cell": {"a": 14.217, "b": 3.975, "c": 6.422, "beta": 106.32}, "sites": [["Nb", "4i", 0.2799, 0, 0.3407], ["Pd", "4i", 0.0976, 0, 0.4628], ["Pd", "4i", 0.1817, 0, 0.9135], ["Pd", "4i", 0.3525, 0, 0.7944], ["Pd", "4i", 0.4558, 0, 0.2716], ["In", "2a", 0, 0, 0]], "relaxed_in": "r²SCAN", "starting_structure": "a calculated one from the Alexandria database"}, "ground_state": {"method": "r²SCAN", "program": "our DFT code", "energy_above_hull_meV_per_atom": 88, "magnetic_order": "none"}, "notes_on_the_results": {"notes": ["By Löwdin's projections, In's p orbital along the axis of Vzz holds 0.79 electrons, and the two across it 0.73 each on average. These counts move charge from anions to cations, so they compare only between sites with like neighbours, and to about 0.03 electron. In our tests an imbalance of under 0.2 electron followed the gradient poorly.", "The gradient at Pd1, Pd2, Pd3 and Pd4 is what is left of large parts that cancel. In our repeats of gradients over 0.3 × 10²¹ V/m² that passed our other checks, our DFT code's and VASP's sizes differed by over a quarter at 3 of 36 sites of Pd and 12 of 55 of Pt.", "At Nb, Pd1, Pd2, Pd3 and Pd4, a coarser mesh of k-points may change the gradient by up to a quarter, or by 0.04 × 10²¹ V/m² where it is small.", "Where the asymmetry is near 1, Vzz's sign and axis say little."]}, "run_times": {"this_property": ["Our DFT code, r²SCAN single point with electric field gradients, 2 runs (11 atoms): 8 s (540 k-points) and 14 s (1,152 k-points) on 16 vCPUs (AMD EPYC).", "Our DFT code, r²SCAN single point (11 atoms, 540 k-points): 38 s on 16 vCPUs (Intel Xeon).", "Together these used 16 vCPU-minutes."]}}